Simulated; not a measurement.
{"formula": "TlHBr", "space_group": "Immm", "property": "refractive index and optical absorption", "method": {"name": "r²SCAN+rVV10 by independent particles, moved to HSE06's gap, without excitons, local fields, phonons or spin–orbit coupling", "program": "dft", "known_error": "In our tests on 54 crystals with direct gaps over 1.2 eV, it missed the refractive index measured below the gap by 3% on average, while Abbe numbers were about a quarter too high, and absorption near the edge was often only half the measured."}, "notes": ["Local fields would lower the index and the absorption most for light polarised perpendicular to its layers. In our tests on four layered semiconductors, that index less the one within the layers was 0.2 to 0.6 too high, so a large birefringence may be half the real one, and a small one many times too small or of the wrong sign. If p, d or f levels of Tl form a band edge, spin–orbit coupling mixes them, which can brighten a weak or forbidden transition, though not one that parity forbids, and can shrink the spread between polarisations.", "The onsets share the error of HSE06's gap. In our tests on ten halides of Tl or Pb, HSE06 without spin–orbit coupling missed the measured gap by 0.3 eV on average, either way.", "In our tests on five halides of Tl or Pb, HSE06's gap with the coupling was 0.4 to 1.0 eV narrower than the measured one.", "Coordinates of k are in the reciprocal axes of the conventional cell.", "The remaining notes are on the crystal's structure and ground state.", "Without spin–orbit coupling, the gap in r²SCAN+rVV10 of a halide of Tl or Pb is typically about 10% too narrow.", "With spin–orbit coupling a gap in r²SCAN+rVV10 is usually too narrow, so it needn't be nearer the real one than the gap without."], "caution": "Some of these results are doubtful; see the notes after them.", "values": {"refractive_index_at_long_wavelengths": 2.08, "electronic_permittivity": 4.31, "refractive_index_at_589_nm": 2.18, "refractive_index_at_589_nm_by_polarisation": {"along a": 2.2, "along b": 2.21, "along c": 2.12}, "birefringence_at_long_wavelengths": 0.072, "birefringence_at_589_nm": 0.089, "abbe_number": 14, "onset_of_direct_absorption_at_1_per_μm_eV": 3.52, "onset_above_band_gap_eV": 0.37, "onset_of_direct_absorption_at_10_per_μm_eV": 3.99, "direct_absorption_at_589_nm_per_μm": 0, "efficiency_of_an_ideal_solar_cell_0.5_μm_thick_by_direct_absorption_percent": 1.2}, "structure": {"cell": {"a": 4.522, "b": 4.714, "c": 15.287}, "sites": [["Tl", "4i", 0, 0, 0.3631], ["H", "4e", 0.4172, 0, 0], ["Br", "4i", 0, 0, 0.1625]], "relaxed_in": "r²SCAN+rVV10", "starting_structure": "a calculated one from the Alexandria database"}, "ground_state": {"method": "r²SCAN+rVV10", "program": "dft", "energy_above_hull_meV_per_atom": 51, "magnetic_order": "none"}, "notes_on_the_results": {"notes": ["Every transition is moved up by 0.45 eV, which makes the least direct gap 3.28 eV, as in HSE06. The band gap in HSE06 is 3.16 eV, and without phonons nothing is absorbed between the two.", "The transition across r²SCAN+rVV10's least direct gap, at a point near k = (0.48, 0, 0), is forbidden or nearly so: its Kane energy 2|p|²/m is under 0.01 eV. The first transition at that point whose mean Kane energy is 1 eV or more lies 0.25 eV higher.", "Some polarisation reaches 1 per μm at 3.50 eV, and at 3.75 eV all of them do, a spread of 0.25 eV. By axis, it is first reached at 3.50 eV along a, 3.71 eV along b and 3.75 eV along c.", "Up to 10 eV, the mean ε₂, smoothed by 0.1 eV, has a peak of 10 at 5.5 eV.", "Sunlight (AM1.5G) offers 1.2 mA/cm² above the band gap of 3.16 eV, of which a film 500 nm thick on a mirror, with no reflection at its front, absorbs 0.4 by direct transitions. With only the radiative loss of a perfect absorber with that gap, a film's efficiency would be 1.2%.", "Spin–orbit coupling, which is left out, narrows the least direct gap by 0.20 eV, and may move the onsets by as much."]}, "run_times": {"this_property": ["HSE06 single point with band energies (6 atoms, 64 k-points, bands at 6 k-points): 9 s on 16 vCPUs (Intel Xeon).", "r²SCAN+rVV10 single point with independent-particle optics (6 atoms, 120 k-points, 60-point k-mesh for the optics, 51 bands, k·p interpolation between the k-points): 36 s on 4 vCPUs (Intel Xeon).", "r²SCAN+rVV10 single point with independent-particle optics (6 atoms, 120 k-points, 1 k-point for the optics, 14 empty bands): 20 s on 4 vCPUs (Intel Xeon).", "Together these used 6.1 vCPU-minutes."]}}